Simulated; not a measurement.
{"formula": "Mg3Pt3Al", "space_group": "Cmmm", "property": "optical response and colour of a metal", "method": {"name": "r²SCAN", "program": "dft", "known_error": "In our tests on 21 metals, its reflectance near 633 nm missed the measured one by 4 percentage points in the median, but by 19 to 28 in copper, TiN and AuAl₂, and in an earlier test by 38 in VN."}, "notes": ["The spectrum is that of independent particles, without local fields or spin–orbit coupling. The free electrons' damping isn't calculated, but taken as 0.1 eV. The transitions between bands are smeared by 0.1 eV, and their lifetimes, which would smooth peaks and dips, are left out.", "A reflectance is a flat surface's at normal incidence, and the colour is that of its mirror reflection in daylight. They and ε are means over polarisations. The film is free-standing and has that mean ε, and the sunlight is AM1.5G. The sphere is far smaller than the wavelength, and a value for a range is a mean over photon energy.", "The lowest plasmon is taken as the first energy at which ε₁ rises through zero with an ε₂ under 2, or under 5 if that zero is sharp. The strongest peak of energy loss can lie far higher. Over 8 eV ε₁ often grazes zero, so the plasmon can be many eV wide, and another zero could have counted. Its energy hasn't been tested against measurement."], "values": {"unscreened_plasma_energy_of_free_electrons_eV": 5.55, "least_unscreened_plasma_energy_over_polarisations_eV": 4.27, "polarisation_of_plasmon_and_onset": "along a", "lowest_plasmon_eV": 16.65, "interband_onset_eV": null, "reflectance_percent": {"450 nm": 52, "550 nm": 58, "633 nm": 68, "650 nm": 69}, "permittivity_at_633_nm": {"ε1": -9.6, "ε2": 10}, "interband_ε2": {"0.5 eV": 71, "0.75 eV": 44, "1 eV": 26, "1.25 eV": 22, "1.5 eV": 16, "2 eV": 9.3, "3 eV": 7.9, "5 eV": 5.5}, "plasmonic_quality_−ε1/ε2_at_633_nm": 0.95, "colour_CIELAB": {"L*": 82, "a*": 4, "b*": 7, "C*": 8}, "sunlight_absorbed_by_an_opaque_piece_percent": 31, "daylight_through_a_10_nm_film_percent": 41, "width_of_hyperbolic_range_eV": 0.0, "absorption_of_a_small_sphere_in_water_um2_per_um3": {"400 to 700 nm": 27, "700 to 1350 nm": 4.4}, "mean_interband_ε2_from_800_to_2500_nm": 33}, "structure": {"cell": {"a": 8.837, "b": 9.247, "c": 5.83}, "sites": [["Mg", "4g", 0.2519, 0, 0], ["Mg", "4h", 0.2732, 0, 0.5], ["Mg", "4i", 0, 0.253, 0], ["Pt", "4k", 0, 0, 0.2547], ["Pt", "8m", 0.25, 0.25, 0.257], ["Al", "4j", 0, 0.2286, 0.5]], "relaxed_in": "r²SCAN", "starting_structure": "a calculated one from the Alexandria database"}, "ground_state": {"method": "r²SCAN", "program": "dft", "energy_above_hull_meV_per_atom": 81, "magnetic_order": "none"}, "notes_on_the_results": {"notes": ["The free electrons' plasma energy is 5.55 eV (6.6 along a, 5.5 along b and 4.3 along c). The plasmon is given for light polarised along a, where the crystal conducts best. That polarisation's ε₁ first rises through zero at 4.40 eV, but with an ε₂ of 4.1 that is too damped to count as a plasmon. With such a loss a zero counts only if its width is under a fifth of its energy, and this one's width is 2.05 eV. The lowest zero that is sharp, or has little loss, is the plasmon at 16.65 eV.", "For light polarised along a, the ε₂ of the transitions between bands is already over 1 at 0.3 eV, the lowest energy that is looked at, so no onset is given. A clear window, in which it stays under 1 just above the plasmon, is looked for only where the plasmon lies under 5 eV.", "At 633 nm, by axis, ε is −14 + 8.0i along a, −11 + 9.2i along b and −3.2 + 13i along c. Depending on the polarisation, it reflects 79% along a, 72% along b and 52% along c, a contrast of 27 points.", "The absorption of a small sphere of it in water has no strong, clear peak between 0.5 and 5 eV, but rises to 74 μm² per μm³ by 5 eV. The sphere's plasmon needs ε₁ near −3.5 and a small ε₂.", "From 2.29 eV to 3.29 eV, ε₁ is negative for one polarisation and positive for another, and that is the widest of several such stretches. But to count as hyperbolic it has to be larger in size than ε₂ in both, and no such range is 0.05 eV wide. Within that stretch it comes nearest at 2.80 eV, where ε is −5.3 + 5.6i along a, −4.3 + 6.4i along b and 2.8 + 11i along c."]}, "run_times": {"this_property": ["r²SCAN single point with independent-particle optics (14 atoms, 250 k-points, 191 bands, k·p interpolation between the k-points): 4.5 min on 4 vCPUs (Intel Xeon)."]}}